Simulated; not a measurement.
{"material": "Pnma GeSe(001) on P4/nmm CaHI(001)", "family": "junctions of semiconductors and insulators", "design": {"substrate": "CaHI", "film": "GeSe", "fit": 1}, "method": "One abrupt interface between two stoichiometric slabs in vacuum, at 0 K, with the film strained to the substrate. Indices are on the axes of each space group's standard setting. Each crystal was relaxed beforehand in r²SCAN+rVV10 in VASP. The learned potential PET-MAD ranked its faces and endings, and with D3 chose the arrangement, and but for magnetic metals and some other magnets set the film's thinning and inner displacements and each slab's far face, which DFT holds as they are. r²SCAN+rVV10 in our DFT code (PAW, 480 eV, dipole correction) relaxed up to 6 Å on each side of the interface, and the same atoms of each slab alone, for up to three pairs of endings. The values are those of the pair with the highest work of separation less the cost of its two cuts, which is the potential's less what the bare slabs gain in DFT. Band edges are those of the unstrained bulk crystals in HSE06, plus any spin–orbit shift from r²SCAN in VASP, lined up by the atoms' potentials in each slab's middle, and followed to the interface along any field there.", "check_against_measurements": {"summary": "The valence offsets were compared with published measurements on 103 pairs, whatever face was measured, and the conduction offsets on 40, many of them derived from measured gaps. They were 0.91 and 0.93 eV off (root mean square). Half of the valence offsets were within 0.38 eV, but 19 missed by over 1 eV, and the worst by 3.9 eV. Sorted afterwards, those with a face that is said to be made neutral by a partly filled plane, or with a warning of a field, did no better than predicting no change, and those with a gap of over 6 eV were about 1.2 eV off. The work and the dipole are unchecked. About a fifth of the library was added after this comparison: most of its magnets, ordered alloys and semimetals, every crystal of over 24 atoms, and those with Pr, Nd or a noble gas.", "properties": {"valence offset": {"bar": "missed, with a mean error in a change of 0.92 eV, against a bar of 0.35 and 1.76 for predicting no change", "least_change_taken_as_resolved": "0.95 eV"}, "conduction offset": {"bar": "missed, with a mean error in a change of 0.70 eV, against a bar of 0.35 and 1.42 for predicting no change", "least_change_taken_as_resolved": "0.95 eV"}}}, "warnings": ["Nothing tests how far the two crystals would react in time, or whether this interface could be grown. Other faces, endings or oxygen contents can give very different values."], "caution": "Some of these results are doubtful; see the notes after them.", "substrate": {"formula": "CaHI", "space_group": "P4/nmm", "lattice_lengths_A": [4.012, 4.012, 8.758], "face": "(001)", "cells_in_the_ending": 1, "outer_planes_before_relaxing": "I, Ca at 1.6 Å, H₂ at 2.8 Å", "on_the_relaxed_bare_face": "each element's outermost atom lies at a depth of 0.0 Å for I, 1.6 Å for Ca and 2.8 Å for H", "hse06_gap_eV": 3.91, "r2scan_rvv10_gap_without_spin_orbit_coupling_eV": 3.6, "spin_orbit_coupling_included": true, "bare_ionisation_energy_eV": 6.61, "bare_electron_affinity_eV": 2.7}, "film": {"formula": "GeSe", "space_group": "Pnma", "lattice_lengths_A": [10.904, 3.785, 4.571], "face": "(001)", "cells_in_the_ending": 1, "outer_planes_before_relaxing": "Ge, Se₂ at 1.8 Å, Ge at 2.3 Å", "on_the_relaxed_bare_face": "each element's outermost atom lies at a depth of 0.0 Å for Ge and 1.2 Å for Se", "note": "The lattice lengths are the unstrained crystal's, and the bare levels the strained film's.", "hse06_gap_eV": 1.33, "r2scan_rvv10_gap_without_spin_orbit_coupling_eV": 1.04, "spin_orbit_coupling_included": true, "bare_ionisation_energy_eV": 4.85, "bare_electron_affinity_eV": 3.52}, "fit": "3 cells of GeSe(001) on 8 of CaHI(001), with [010] along [110], in 128.7 Å² and 264 atoms; the film is strained by +4.1% and −0.1% in the plane and −1.0% along its normal", "values": {"valence_offset_eV": 1.88, "conduction_offset_eV": -0.7, "work_of_separation_J_per_m2": 0.14, "shortest_distance_across_A": 3.53, "interface_dipole_eV": 0.12, "alignment": "straddling (type I), with the lower conduction edge in GeSe and the higher valence edge in GeSe"}, "standard_errors": {}, "definitions": {"valence_offset_eV": "The film's valence edge less the substrate's.", "conduction_offset_eV": "The film's conduction edge less the substrate's.", "work_of_separation_J_per_m2": "The energy to part the interface into two relaxed slabs, with the film still strained.", "shortest_distance_across_A": "The shortest distance between an atom of the substrate and one of the film.", "interface_dipole_eV": "How far joining raises the film's levels against the substrate's, from where a common vacuum level puts them."}, "search": ["the learned potential PET-MAD, with D3's dispersion, relaxed 32 placings, and has a work of separation of 0.14 J/m² for this one", "CaHI ends, before relaxing and in one cell of its face, in I, Ca at 1.6 Å, H₂ at 2.8 Å", "GeSe ends, before relaxing and in one cell of its face, in Ge, Se₂ at 1.8 Å, Ge at 2.3 Å"], "other_endings": [], "bonding": "shortest distance across 3.53 Å (Ge–I, the film's atom first); contacts within 1.17 times their covalent radii and 0.7 Å of both atoms' shortest: none", "structure": {"cell_A": [[8.023, 8.023, 0.0], [-8.023, 8.023, 0.0], [0.0, 0.0, 64.0]], "symbols": "I Ca H H Ca I I Ca H H Ca I I Ca H H Ca I I Ca H H Ca I I Ca H H Ca I I Ca H H Ca I I Ca H H Ca I I Ca H H Ca I I Ca H H Ca I I Ca H H Ca I I Ca H H Ca I I Ca H H Ca I I Ca H H Ca I I Ca H H Ca I I Ca H H Ca I I Ca H H Ca I I Ca H H Ca I I Ca H H Ca I I Ca H H Ca I I Ca H H Ca I I Ca H H Ca I I Ca H H Ca I I Ca H H Ca I I Ca H H Ca I Ge Se Se Ge Ge Se Se Ge Ge Se Se Ge Ge Se Se Ge Ge Se Se Ge Ge Se Se Ge Ge Se Se Ge Ge Se Se Ge Ge Se Se Ge Ge Se Se Ge Ge Se Se Ge Ge Se Se Ge Ge Se Se Ge Ge Se Se Ge Ge Se Se Ge Ge Se Se Ge Ge Se Se Ge Ge Se Se Ge Ge Se Se Ge Ge Se Se Ge Ge Se Se Ge Ge Se Se Ge Ge Se Se Ge Ge Se Se Ge Ge Se Se Ge Ge Se Se Ge Ge Se Se Ge Ge Se Se Ge Ge Se Se Ge Ge Se Se Ge", "substrate_atoms": 144, "positions_from_the_learned_potential_A": [[-2.0, 4.01, 7.48], [-4.01, 6.02, 9.07], [-4.01, 4.01, 10.29], [-2.01, 6.02, 10.29], [-2.01, 4.01, 11.5], [-4.01, 6.02, 13.07], [-2.01, 4.01, 16.25], [-4.01, 6.02, 17.83], [-4.01, 4.01, 19.04], [-2.01, 6.02, 19.04], [-2.01, 4.01, 20.26], [-4.01, 6.02, 21.83], [-2.01, 4.01, 25.01], [-4.01, 6.01, 26.57], [4.01, 12.03, 27.8], [-2.0, 6.01, 27.79], [-2.0, 4.01, 29.01], [-3.98, 6.02, 30.56], [-2.0, 8.02, 7.48], [-4.01, 10.03, 9.07], [-4.01, 8.02, 10.29], [-2.01, 10.03, 10.29], [-2.01, 8.02, 11.5], [-4.01, 10.03, 13.07], [-2.01, 8.02, 16.25], [-4.01, 10.03, 17.83], [-4.01, 8.02, 19.04], [-2.01, 10.03, 19.04], [-2.01, 8.02, 20.26], [-4.01, 10.03, 21.83], [-2.01, 8.02, 25.01], [-4.02, 10.03, 26.59], [-4.01, 8.01, 27.78], [-2.0, 10.03, 27.78], [-2.0, 8.01, 28.98], [-4.04, 10.06, 30.44], [-6.01, 8.02, 7.48], [0.0, 2.0, 9.07], [-8.02, 8.02, 10.29], [2.0, 2.01, 10.29], [-6.02, 8.02, 11.5], [0.0, 2.01, 13.07], [-6.02, 8.02, 16.25], [0.0, 2.01, 17.83], [0.0, 0.0, 19.04], [2.01, 2.01, 19.04], [-6.02, 8.02, 20.26], [0.0, 2.01, 21.83], [-6.02, 8.02, 25.01], [-0.01, 2.01, 26.57], [8.01, 8.02, 27.79], [1.98, 2.01, 27.77], [-6.03, 8.02, 28.98], [0.01, 2.0, 30.6], [2.01, 4.01, 7.48], [0.0, 6.02, 9.07], [0.0, 4.01, 10.29], [2.0, 6.02, 10.29], [2.01, 4.01, 11.5], [0.0, 6.02, 13.07], [2.01, 4.01, 16.25], [0.0, 6.02, 17.83], [0.0, 4.01, 19.04], [2.01, 6.02, 19.04], [2.01, 4.01, 20.26], [0.0, 6.02, 21.83], [2.01, 4.01, 25.01], [-0.0, 6.02, 26.56], [-0.01, 4.01, 27.79], [2.0, 6.02, 27.79], [1.99, 4.03, 28.98], [0.0, 6.01, 30.63], [2.01, 8.02, 7.48], [0.0, 10.03, 9.07], [0.0, 8.02, 10.29], [2.0, 10.03, 10.29], [2.01, 8.02, 11.5], [0.0, 10.03, 13.07], [2.01, 8.02, 16.25], [0.0, 10.03, 17.83], [0.0, 8.02, 19.04], [2.01, 10.03, 19.04], [2.01, 8.02, 20.26], [0.0, 10.03, 21.83], [2.01, 8.02, 25.01], [0.0, 10.03, 26.57], [0.01, 8.01, 27.79], [2.01, 10.03, 27.8], [2.01, 8.01, 29.01], [-0.01, 10.0, 30.57], [2.01, 12.03, 7.48], [0.0, 14.04, 9.07], [0.0, 12.03, 10.29], [2.0, 14.04, 10.29], [2.01, 12.03, 11.5], [0.0, 14.04, 13.07], [2.01, 12.03, 16.25], [0.0, 14.04, 17.83], [0.0, 12.03, 19.04], [-6.02, 6.02, 19.04], [2.01, 12.03, 20.26], [0.0, 14.04, 21.83], [2.01, 12.03, 25.01], [-0.0, 14.04, 26.57], [0.0, 12.03, 27.79], [2.0, 14.04, 27.79], [2.01, 12.03, 29.0], [0.01, 14.03, 30.57], [-2.0, 12.03, 7.48], [4.01, 6.02, 9.07], [-4.01, 12.03, 10.29], [6.02, 6.02, 10.29], [-2.01, 12.03, 11.5], [4.01, 6.02, 13.07], [-2.01, 12.03, 16.25], [4.01, 6.02, 17.83], [4.01, 4.01, 19.04], [6.02, 6.02, 19.04], [-2.01, 12.03, 20.26], [4.01, 6.02, 21.83], [-2.01, 12.03, 25.01], [4.01, 6.03, 26.57], [4.01, 4.03, 27.77], [6.01, 6.03, 27.79], [-2.01, 12.05, 28.98], [4.02, 6.01, 30.6], [6.02, 8.02, 7.48], [4.01, 10.03, 9.07], [4.01, 8.02, 10.29], [6.02, 10.03, 10.29], [6.02, 8.02, 11.5], [4.01, 10.03, 13.07], [6.02, 8.02, 16.25], [4.01, 10.03, 17.83], [4.01, 8.02, 19.04], [-2.01, 2.01, 19.04], [6.02, 8.02, 20.26], [4.01, 10.03, 21.83], [6.02, 8.02, 25.01], [4.01, 10.03, 26.57], [4.01, 8.03, 27.8], [6.01, 10.03, 27.8], [6.01, 8.03, 29.02], [4.0, 10.03, 30.62], [3.51, 7.89, 56.52], [5.55, 8.52, 55.13], [1.92, 9.46, 55.29], [-0.66, 14.73, 54.75], [3.46, 10.6, 53.59], [-2.15, 13.54, 53.06], [1.69, 12.38, 53.07], [4.08, 7.3, 52.42], [0.16, 11.23, 51.37], [5.64, 8.42, 50.74], [1.91, 9.49, 50.67], [-0.6, 14.68, 50.19], [3.41, 10.67, 48.96], [-2.1, 13.5, 48.47], [1.63, 12.43, 48.41], [4.13, 7.25, 47.93], [0.13, 11.25, 46.69], [5.64, 8.42, 46.22], [1.91, 9.49, 46.15], [-0.6, 14.68, 45.66], [3.41, 10.67, 44.43], [-2.1, 13.5, 43.95], [1.63, 12.43, 43.88], [4.13, 7.25, 43.4], [0.13, 11.25, 42.17], [5.64, 8.42, 41.69], [1.91, 9.49, 41.62], [-0.6, 14.68, 41.14], [3.41, 10.67, 39.91], [-2.1, 13.5, 39.42], [1.64, 12.44, 39.43], [4.15, 7.23, 38.76], [0.08, 11.33, 37.73], [5.67, 8.4, 37.06], [1.88, 9.55, 37.06], [-0.58, 14.64, 36.55], [3.34, 10.75, 35.35], [-2.13, 13.53, 34.84], [1.52, 12.56, 34.96], [-0.56, 11.92, 33.65], [0.83, 5.21, 56.52], [2.88, 5.84, 55.13], [-0.75, 6.79, 55.29], [-3.33, 12.05, 54.75], [0.79, 7.92, 53.59], [-4.82, 10.86, 53.06], [-0.99, 9.7, 53.07], [1.41, 4.63, 52.42], [-2.52, 8.56, 51.37], [2.96, 5.75, 50.74], [-0.76, 6.81, 50.67], [-3.28, 12.0, 50.19], [0.74, 7.99, 48.96], [-4.78, 10.83, 48.47], [-1.04, 9.76, 48.41], [1.46, 4.57, 47.93], [-2.55, 8.58, 46.69], [2.96, 5.75, 46.22], [-0.76, 6.81, 46.15], [-3.28, 12.0, 45.66], [0.74, 7.99, 44.43], [-4.78, 10.83, 43.95], [-1.04, 9.76, 43.88], [1.46, 4.57, 43.4], [-2.55, 8.58, 42.17], [2.96, 5.75, 41.69], [-0.76, 6.81, 41.62], [-3.28, 12.0, 41.14], [0.74, 7.99, 39.91], [-4.78, 10.83, 39.42], [-1.04, 9.77, 39.41], [1.48, 4.56, 38.75], [-2.6, 8.65, 37.73], [2.98, 5.72, 37.05], [-0.81, 6.86, 37.07], [-3.27, 11.96, 36.52], [0.66, 8.08, 35.38], [-4.76, 10.8, 34.77], [-1.13, 9.9, 35.11], [-3.11, 9.16, 33.69], [-1.84, 2.54, 56.52], [0.2, 3.17, 55.13], [-3.42, 4.11, 55.29], [-6.01, 9.38, 54.75], [-1.89, 5.25, 53.59], [-7.49, 8.19, 53.06], [-3.66, 7.03, 53.07], [-1.27, 1.96, 52.42], [-5.19, 5.88, 51.37], [0.29, 3.07, 50.74], [-3.44, 4.14, 50.67], [-5.95, 9.33, 50.19], [-1.94, 5.32, 48.96], [-7.45, 8.15, 48.47], [-3.72, 7.08, 48.41], [-1.21, 1.9, 47.93], [-5.22, 5.9, 46.69], [0.29, 3.07, 46.22], [-3.44, 4.14, 46.15], [-5.95, 9.33, 45.66], [-1.94, 5.32, 44.43], [-7.45, 8.15, 43.95], [-3.72, 7.08, 43.88], [-1.21, 1.9, 43.4], [-5.22, 5.9, 42.17], [0.29, 3.07, 41.69], [-3.44, 4.14, 41.62], [-5.95, 9.33, 41.14], [-1.94, 5.32, 39.91], [-7.45, 8.15, 39.42], [-3.72, 7.09, 39.42], [-1.19, 1.89, 38.76], [-5.28, 5.97, 37.73], [0.32, 3.06, 37.05], [-3.49, 4.18, 37.06], [-5.92, 9.31, 36.51], [-2.03, 5.4, 35.37], [-7.49, 8.17, 34.85], [-3.85, 7.19, 35.1], [-5.87, 6.62, 33.65]], "relaxed_positions_A": [[-2.0, 4.01, 7.48], [-4.01, 6.02, 9.07], [-4.01, 4.01, 10.29], [-2.01, 6.02, 10.29], [-2.01, 4.01, 11.5], [-4.01, 6.02, 13.07], [-2.01, 4.01, 16.25], [-4.01, 6.02, 17.83], [-4.01, 4.01, 19.04], [-2.01, 6.02, 19.04], [-2.01, 4.01, 20.26], [-4.01, 6.02, 21.83], [-2.01, 4.01, 25.01], [-4.01, 6.01, 26.58], [4.02, 12.03, 27.8], [-1.99, 6.01, 27.78], [-2.0, 4.0, 29.01], [-3.98, 6.02, 30.55], [-2.0, 8.02, 7.48], [-4.01, 10.03, 9.07], [-4.01, 8.02, 10.29], [-2.01, 10.03, 10.29], [-2.01, 8.02, 11.5], [-4.01, 10.03, 13.07], [-2.01, 8.02, 16.25], [-4.01, 10.03, 17.83], [-4.01, 8.02, 19.04], [-2.01, 10.03, 19.04], [-2.01, 8.02, 20.26], [-4.01, 10.03, 21.83], [-2.01, 8.02, 25.01], [-4.02, 10.03, 26.6], [-4.01, 8.01, 27.78], [-2.0, 10.03, 27.78], [-1.99, 8.01, 28.97], [-4.04, 10.06, 30.45], [-6.01, 8.02, 7.48], [0.0, 2.0, 9.07], [-8.02, 8.02, 10.29], [2.0, 2.01, 10.29], [-6.02, 8.02, 11.5], [0.0, 2.01, 13.07], [-6.02, 8.02, 16.25], [0.0, 2.01, 17.83], [0.0, 0.0, 19.04], [2.01, 2.01, 19.04], [-6.02, 8.02, 20.26], [0.0, 2.01, 21.83], [-6.02, 8.02, 25.01], [-0.01, 2.0, 26.58], [8.01, 8.02, 27.79], [1.98, 2.01, 27.77], [-6.03, 8.02, 28.98], [0.01, 1.99, 30.61], [2.01, 4.01, 7.48], [0.0, 6.02, 9.07], [0.0, 4.01, 10.29], [2.0, 6.02, 10.29], [2.01, 4.01, 11.5], [0.0, 6.02, 13.07], [2.01, 4.01, 16.25], [0.0, 6.02, 17.83], [0.0, 4.01, 19.04], [2.01, 6.02, 19.04], [2.01, 4.01, 20.26], [0.0, 6.02, 21.83], [2.01, 4.01, 25.01], [0.0, 6.02, 26.57], [-0.01, 4.01, 27.79], [2.0, 6.02, 27.79], [1.99, 4.03, 28.99], [0.0, 6.02, 30.62], [2.01, 8.02, 7.48], [0.0, 10.03, 9.07], [0.0, 8.02, 10.29], [2.0, 10.03, 10.29], [2.01, 8.02, 11.5], [0.0, 10.03, 13.07], [2.01, 8.02, 16.25], [0.0, 10.03, 17.83], [0.0, 8.02, 19.04], [2.01, 10.03, 19.04], [2.01, 8.02, 20.26], [0.0, 10.03, 21.83], [2.01, 8.02, 25.01], [0.01, 10.03, 26.58], [0.01, 8.01, 27.79], [2.01, 10.02, 27.8], [2.01, 8.01, 29.01], [-0.01, 10.0, 30.56], [2.01, 12.03, 7.48], [0.0, 14.04, 9.07], [0.0, 12.03, 10.29], [2.0, 14.04, 10.29], [2.01, 12.03, 11.5], [0.0, 14.04, 13.07], [2.01, 12.03, 16.25], [0.0, 14.04, 17.83], [0.0, 12.03, 19.04], [-6.02, 6.02, 19.04], [2.01, 12.03, 20.26], [0.0, 14.04, 21.83], [2.01, 12.03, 25.01], [-0.0, 14.04, 26.58], [0.01, 12.04, 27.79], [2.0, 14.03, 27.79], [2.01, 12.03, 29.0], [0.01, 14.03, 30.58], [-2.0, 12.03, 7.48], [4.01, 6.02, 9.07], [-4.01, 12.03, 10.29], [6.02, 6.02, 10.29], [-2.01, 12.03, 11.5], [4.01, 6.02, 13.07], [-2.01, 12.03, 16.25], [4.01, 6.02, 17.83], [4.01, 4.01, 19.04], [6.02, 6.02, 19.04], [-2.01, 12.03, 20.26], [4.01, 6.02, 21.83], [-2.01, 12.03, 25.01], [4.01, 6.02, 26.58], [4.01, 4.03, 27.77], [6.02, 6.03, 27.79], [-2.01, 12.05, 28.98], [4.02, 6.01, 30.61], [6.02, 8.02, 7.48], [4.01, 10.03, 9.07], [4.01, 8.02, 10.29], [6.02, 10.03, 10.29], [6.02, 8.02, 11.5], [4.01, 10.03, 13.07], [6.02, 8.02, 16.25], [4.01, 10.03, 17.83], [4.01, 8.02, 19.04], [-2.01, 2.01, 19.04], [6.02, 8.02, 20.26], [4.01, 10.03, 21.83], [6.02, 8.02, 25.01], [4.01, 10.03, 26.58], [4.01, 8.03, 27.8], [6.01, 10.03, 27.8], [6.01, 8.03, 29.03], [4.0, 10.04, 30.62], [3.5, 7.89, 56.51], [5.54, 8.52, 55.13], [1.92, 9.47, 55.29], [-0.66, 14.73, 54.74], [3.46, 10.6, 53.58], [-2.15, 13.54, 53.06], [1.68, 12.38, 53.06], [4.08, 7.31, 52.42], [0.15, 11.24, 51.36], [5.63, 8.43, 50.74], [1.91, 9.49, 50.67], [-0.61, 14.68, 50.18], [3.41, 10.67, 48.95], [-2.11, 13.51, 48.47], [1.63, 12.43, 48.4], [4.13, 7.25, 47.92], [0.12, 11.25, 46.69], [5.63, 8.43, 46.21], [1.91, 9.49, 46.14], [-0.61, 14.68, 45.66], [3.41, 10.67, 44.43], [-2.11, 13.51, 43.94], [1.63, 12.43, 43.87], [4.13, 7.25, 43.4], [0.12, 11.25, 42.16], [5.63, 8.43, 41.68], [1.91, 9.49, 41.61], [-0.61, 14.68, 41.13], [3.41, 10.67, 39.9], [-2.11, 13.51, 39.41], [1.63, 12.44, 39.4], [4.15, 7.23, 38.74], [0.08, 11.34, 37.7], [5.67, 8.4, 37.04], [1.89, 9.53, 37.06], [-0.58, 14.64, 36.57], [3.32, 10.75, 35.34], [-2.14, 13.54, 34.85], [1.49, 12.58, 35.0], [-0.58, 11.91, 33.67], [0.83, 5.22, 56.51], [2.87, 5.85, 55.13], [-0.75, 6.79, 55.29], [-3.34, 12.06, 54.74], [0.78, 7.93, 53.58], [-4.82, 10.87, 53.06], [-0.99, 9.71, 53.06], [1.4, 4.63, 52.42], [-2.52, 8.56, 51.36], [2.96, 5.75, 50.74], [-0.77, 6.82, 50.67], [-3.28, 12.01, 50.18], [0.73, 8.0, 48.95], [-4.78, 10.83, 48.47], [-1.05, 9.76, 48.4], [1.45, 4.58, 47.92], [-2.55, 8.58, 46.69], [2.96, 5.75, 46.21], [-0.77, 6.82, 46.14], [-3.28, 12.01, 45.66], [0.73, 8.0, 44.43], [-4.78, 10.83, 43.94], [-1.05, 9.76, 43.87], [1.45, 4.58, 43.4], [-2.55, 8.58, 42.16], [2.96, 5.75, 41.68], [-0.77, 6.82, 41.61], [-3.28, 12.01, 41.13], [0.73, 8.0, 39.9], [-4.78, 10.83, 39.41], [-1.04, 9.77, 39.38], [1.48, 4.56, 38.75], [-2.61, 8.65, 37.7], [2.99, 5.72, 37.02], [-0.79, 6.84, 37.07], [-3.27, 11.97, 36.53], [0.66, 8.08, 35.36], [-4.76, 10.81, 34.77], [-1.15, 9.9, 35.16], [-3.1, 9.16, 33.72], [-1.85, 2.54, 56.51], [0.2, 3.17, 55.13], [-3.43, 4.12, 55.29], [-6.01, 9.38, 54.74], [-1.89, 5.25, 53.58], [-7.5, 8.19, 53.06], [-3.67, 7.03, 53.06], [-1.27, 1.96, 52.42], [-5.2, 5.89, 51.36], [0.28, 3.08, 50.74], [-3.44, 4.14, 50.67], [-5.96, 9.33, 50.18], [-1.94, 5.32, 48.95], [-7.46, 8.16, 48.47], [-3.72, 7.09, 48.4], [-1.22, 1.9, 47.92], [-5.23, 5.91, 46.69], [0.28, 3.08, 46.21], [-3.44, 4.14, 46.14], [-5.96, 9.33, 45.66], [-1.94, 5.32, 44.43], [-7.46, 8.16, 43.94], [-3.72, 7.09, 43.87], [-1.22, 1.9, 43.4], [-5.23, 5.91, 42.16], [0.28, 3.08, 41.68], [-3.44, 4.14, 41.61], [-5.96, 9.33, 41.13], [-1.94, 5.32, 39.9], [-7.46, 8.16, 39.41], [-3.72, 7.09, 39.38], [-1.19, 1.89, 38.75], [-5.29, 5.98, 37.7], [0.33, 3.06, 37.02], [-3.48, 4.16, 37.06], [-5.92, 9.31, 36.53], [-2.03, 5.39, 35.36], [-7.5, 8.18, 34.85], [-3.86, 7.2, 35.15], [-5.87, 6.63, 33.67]], "largest_force_eV_per_A": 0.056}, "notes_on_the_results": {"warnings": ["The calculated cell of GeSe differs in shape from its measured one by over 5%, so the fit and the strains may not be the real crystal's."]}, "run_times": ["structure search with the learned potential PET-MAD and D3 (264 atoms): 506 s on 16 vCPUs (AMD EPYC).", "r²SCAN+rVV10 potentials and edges of a bulk crystal in our DFT code, 2 runs (6 to 8 atoms): 4 to 7 s each on 16 vCPUs (AMD EPYC).", "HSE06 band edges of a bulk crystal in our DFT code, 2 runs (6 to 8 atoms): 10 s each on 16 vCPUs (AMD EPYC).", "r²SCAN+rVV10 relaxation of a slab in our DFT code, 3 runs (120 to 264 atoms): 106 to 1,089 s each on 16 vCPUs (AMD EPYC, Intel Xeon).", "r²SCAN+rVV10 single point of a slab in our DFT code, 3 runs (120 to 264 atoms): 75 to 787 s each on 16 vCPUs (AMD EPYC, Intel Xeon)."]}